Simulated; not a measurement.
{"step": "CpH* → (Cp)* + H*", "abbreviations": {"CpH": "cyclopentadiene, C5H6", "Cp": "cyclopentadienyl, C5H5"}, "face": "IrAl(110)", "about": "Part of a network of reactions for the thermal atomic layer deposition of IrAl on itself. The slab was cut from the crystal at rev-vdW-DF2's lattice (a = 3.006 Å), and is 6.5 Å thick, with its lowest 50% of atoms held and Al and Ir outermost. In rev-vdW-DF2 it had the lowest surface energy, by only 1 to 3%, of 8 endings of 5 low-index faces that aren't polar, each in its smallest cell, at chemical potentials midway between those of the film's equilibria with its two neighbouring solids. In rev-vdW-DF2's tests of this slab with Cl, CO and an adatom, a finer k-mesh than the energies' moved an energy of adsorption by up to 0.04 eV (2.2%), a wider cell (where the site was the same) by 0.02 eV (1.0%), and more held layers by 0.08 eV (4.1%), where the percentages are of those energies' mean size.", "method": "Plane-wave PAW DFT in our DFT code. rev-vdW-DF2 made the structures and vibrations, from starts that learned potentials proposed, and r²SCAN+rVV10, optB88-vdW and RPBE are single points on those structures. optB88-vdW is close kin to rev-vdW-DF2, so their agreement shows little, and RPBE has no dispersion, so it binds large fragments too weakly. A star marks what is adsorbed. Each fragment is alone in its cell on a clean face, where a film that grows is crowded and rough. Energies are electronic, with no zero-point energy unless they say so. The slab is Al32Ir32, with its lowest 32 atoms held, in a cell of 1.02 nm² by 22.5 Å, with a dipole correction. Its k-mesh is 2×2 shifted for structures and 3×3 for energies, which are extrapolated from a Gaussian smearing of 0.2 eV. Each energy had a search for lower electronic states. rev-vdW-DF2's also tested for a magnet, and the other methods have spin only where it found one. Wavenumbers are with the slab held still, so by the reduced mass the stretch of a bond to one of its atoms is too low, by up to about half where that atom is much the lighter. Reactants and products are each at their lowest found, and apart, from runs that aren't among those timed here. Free molecules and solids were relaxed in rev-vdW-DF2 too, in cells and meshes of their own, and each method has one cutoff for them and the slab. Atoms count as bonded within 1.22 times the sum of their covalent radii plus 0.1 Å, and hollows of different stacking aren't told apart.", "search": "The learned potential PET-MAD began 18 scans and 40 guesses with the bonds half made, and refined the lowest, which it also tried at 24 other places. Another learned potential climbed from 32 copies of the lowest tops. DFT tried 2 of the lowest paths, and a lower one may exist. Moves between sites and conformers are taken to be faster than the step. One calculator jumped between all these structures, which is the likely cause of any warning on its trajectory's energy.", "known_errors": ["Against 15 barriers of small molecules on Ru, Rh, Ir and NiAl, derived from measurements (three are those of functionals that match molecular beams, one of them RPBE), the mean absolute error was 0.41 eV (46% of the mean size) in rev-vdW-DF2, 0.50 (55%) in r²SCAN+rVV10, 0.35 (39%) in optB88-vdW and 0.16 (18%) in RPBE. On average rev-vdW-DF2 put the 7 from the gas 0.56 eV (77%) too low, the 5 splittings on the surface 0.29 eV (31%) too low and the 3 recombinations 0.28 eV (22%) too high. In rev-vdW-DF2, 29 differences between them of over 0.2 eV (0.87 on average) were 58% off, and 86% had the right sign. So rev-vdW-DF2 missed our pass mark (0.2 eV and 25%, with differences under 50% off and 85% right in sign). RPBE met it. Trends between faces are barely tested. No measured case had a halogen, a precursor or a large ligand, or was on Mo or a silicide.", "A random 162 steps were searched again on PET-MAD alone, about three times as hard and from another seed. In rev-vdW-DF2 its top was over 0.1 eV lower (about 14% of a typical barrier) in 24, and that much higher in 11. Only 10 of the lower ones were converged saddles that lead to the products, and those were at most 0.5 eV lower.", "As a test of the program alone, VASP made r²SCAN+rVV10 single points on the same structures for 1099 steps of smaller fragments without spin. Its barriers differed from our DFT code's by a mean 0.004 eV (0.6% of their mean size), and by at most 0.03."], "outcome": "The top is a saddle that was converged on DFT's forces, with a negative curvature along its mode. DFT relaxations from its two sides gave the structures before and after it. Those could stop at 0.05 eV/Å, so either may be a shelf and no true minimum.", "top_above_the_reactants_eV": {"rev-vdW-DF2": 1.03, "r²SCAN+rVV10": 1.06, "optB88-vdW": 1.08, "RPBE": 1.12, "range": "0.09 eV, 8% of their mean size (0.05 eV without RPBE)"}, "top_above_the_free_molecule_eV": {"rev-vdW-DF2": -1.06, "r²SCAN+rVV10": -1.39, "optB88-vdW": -0.78, "RPBE": 0.29, "range": "1.68 eV, 191% of their mean size (0.61 eV without RPBE)", "signs": "differ, but only by RPBE's"}, "reaction_energy_eV": {"rev-vdW-DF2": 0.18, "r²SCAN+rVV10": 0.25, "optB88-vdW": 0.14, "RPBE": 0.18, "range": "0.11 eV, 59% of their mean size (0.11 eV without RPBE)", "signs": "agree"}, "rates": {"about": "By transition-state theory, at kT/h over the highest in free energy of the top and the two sides, with no tunnelling, diffusion or count of equivalent paths. Where two fragments meet, a constant is per site, and is to be multiplied by both coverages. The adsorbate's atoms vibrate harmonically on a rigid slab, with imaginary modes and those under 50 cm⁻¹ raised to that, which understates the entropy of what is loosely bound.", "°C": [200, 300, 400], "forward": {"rev-vdW-DF2_zero_point_change_to_the_top_eV": -0.18, "rev-vdW-DF2_prefactor_over_the_top_at_300_°C_per_s": "7.6e+12", "log10_rate_constant_per_s": {"rev-vdW-DF2": [3.8, 5.5, 6.6], "r²SCAN+rVV10": [3.4, 5.1, 6.4], "optB88-vdW": [3.2, 5.0, 6.2], "RPBE": [2.8, 4.6, 5.9], "range": [1.0, 0.9, 0.7], "range_without_RPBE": [0.6, 0.5, 0.4]}}, "backward": {"rev-vdW-DF2_zero_point_change_to_the_top_eV": -0.03, "rev-vdW-DF2_prefactor_over_the_top_at_300_°C_per_s": "6.8e+11", "log10_rate_constant_per_s": {"rev-vdW-DF2": [3.2, 4.6, 5.7], "r²SCAN+rVV10": [3.5, 4.9, 5.9], "optB88-vdW": [2.1, 3.8, 5.0], "RPBE": [2.1, 3.8, 5.0], "range": [1.4, 1.1, 0.9], "range_without_RPBE": [1.4, 1.1, 0.9]}}, "from_the_gas": {"about": "Of an ideal gas that is trapped at every collision, and then either leaves or takes this step, on 15 sites a nm².", "collisions_per_site_and_s_at_10_Pa": [9900.0, 9000.0, 8300.0], "log10_chance_per_collision": {"rev-vdW-DF2": [0.0, 0.0, 0.0], "r²SCAN+rVV10": [0.0, 0.0, 0.0], "optB88-vdW": [0.0, 0.0, 0.0], "RPBE": [-7.6, -7.2, -6.8], "range": [7.6, 7.2, 6.8], "range_without_RPBE": [0.0, 0.0, 0.0]}}}, "in_rev-vdW-DF2": {"apart": {"CpH*": "C to 1 Ir (×4)", "(Cp)*": "C to 1 Ir (×3); C to 1 Al", "H*": "H to 1 Ir"}, "along_the_path": {"before": {"eV_against_the_top_on_the_structures_mesh": -1.02, "parting_C7–H8_Å": 1.11, "bonded": "C to 1 Ir (×4)"}, "top": {"eV_against_the_top_on_the_structures_mesh": 0.0, "parting_C7–H8_Å": 1.58, "bonded": "C to 1 Ir (×3); C to 1 Al; H to 1 Al and 1 Ir; C to 1 Al and 1 Ir"}, "after": {"eV_against_the_top_on_the_structures_mesh": -0.92, "parting_C7–H8_Å": 2.83, "bonded": "C to 1 Ir (×4); C to 1 Al; H to 1 Ir"}}, "at_the_top": {"bonds_to_the_slab_Å": {"C1–Ir(s)": [2.19], "C3–Ir(s)": [2.22], "C5–Ir(s)": [2.23], "C7–Al(s)": [2.28], "H8–Al(s)": [1.81], "H8–Ir(s)": [1.97], "C10–Ir(s)": [2.29], "C10–Al(s)": [2.54]}, "own_bonds_Å": {"C1–C3": 1.5, "C3–C5": 1.45, "C5–C7": 1.49, "C1–C10": 1.45, "C7–C10": 1.51}, "bader_charge_e": -0.67, "bader_charges_e": {"C1": -0.12, "C3": -0.14, "C5": -0.12, "C7": -0.25, "C10": -0.17}, "work_function_eV": {"clean": 5.22, "with_it": 4.32}, "d_band_centre_of_the_bonded_atoms_when_clean_eV": -1.69, "largest_move_of_a_slab_atom_Å": 0.19, "wavenumbers_cm-1": "1267i 145 165 179 271 362 395 575 586 733 738 823 837 854 861 906 916 937 954 960 1028 1034 1194 1218 1250 1305 1328 1407 3014 3058 3066 3074 3088", "structure_Å": "C1 0.00 0.00 1.95; H2 0.21 -0.91 2.52; C3 0.98 1.13 1.94; H4 1.96 1.02 2.42; C5 0.24 2.37 1.96; H6 0.67 3.28 2.41; C7 -1.22 2.09 2.09; H8 -1.89 3.22 1.21; H9 -1.76 2.49 2.95; C10 -1.33 0.59 1.93; H11 -2.18 0.08 2.39; Ir(s) -0.76 -0.36 -0.08; Ir(s) 0.97 2.00 -0.11; Al(s) -1.75 2.00 -0.13; Ir(s) -2.51 4.44 -0.20"}}, "notes": ["No barrier was sought between the gas and its adsorbed state."], "run_times": ["a search for a fragment's poses with the learned potential PET-MAD (75 atoms): 319 s on 16 vCPUs (AMD EPYC).", "a search for a step's saddles with the learned potential PET-MAD (75 atoms): 719 s on 16 vCPUs (AMD EPYC).", "rev-vdW-DF2 search for a saddle and its ends in our DFT code, with the learned potential PET-MAD choosing the steps (75 atoms): 371 s on 16 vCPUs (AMD EPYC).", "rev-vdW-DF2 relaxation of a slab in our DFT code (64 atoms): 18 s on 16 vCPUs (AMD EPYC).", "rev-vdW-DF2 single point on a slab in our DFT code, with a search for lower electronic states, 3 runs (64 to 75 atoms): 18 to 173 s each on 16 vCPUs (AMD EPYC).", "r²SCAN+rVV10 single point on a slab in our DFT code, with a search for lower electronic states, 2 runs (64 to 75 atoms): 67 to 104 s each on 16 vCPUs (AMD EPYC).", "optB88-vdW single point on a slab in our DFT code, with a search for lower electronic states, 2 runs (64 to 75 atoms): 24 to 125 s each on 16 vCPUs (AMD EPYC, Intel Xeon).", "RPBE single point on a slab in our DFT code, with a search for lower electronic states, 2 runs (64 to 75 atoms): 18 to 105 s each on 16 vCPUs (AMD EPYC, Intel Xeon).", "searches for saddles and their ends with a learned potential, and not DFT (75 atoms): 20 s on one shared H100.", "rev-vdW-DF2 force constants of an adsorbate by finite differences in our DFT code, 2 runs (75 atoms): 405 to 447 s each on 16 vCPUs (Intel Xeon)."]}